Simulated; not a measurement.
{"formula": "Eu2YbNbO6", "space_group": "P2_1/c", "property": "refractive index and optical absorption", "method": {"name": "r²SCAN by independent particles, moved to HSE06's gap, without excitons, local fields, phonons or spin–orbit coupling", "program": "dft"}, "notes": ["Coordinates of k are in the reciprocal axes of the conventional cell.", "The remaining notes are on the crystal's structure and ground state.", "r²SCAN can make the volume of a compound of divalent Eu 5% too small. r²SCAN binds trivalent Yb too weakly, by about 0.6 eV for each Yb atom beyond its usual error, and divalent YbCl₂ by 0.4, in our tests against measurement. It also puts Yb's filled 4f levels too high, which narrows the gap of a compound of divalent Yb or closes it.", "r²SCAN puts europium's filled 4f states too high, so the real gap may be much wider than r²SCAN's.", "r²SCAN can choose the wrong magnetic order, or give one to a crystal that really has none."], "caution": "Some of these results are doubtful; see the notes after them.", "structure": {"cell": {"a": 5.708, "b": 5.885, "c": 9.944, "beta": 124.91}, "sites": [["Eu", "4e", 0.2629, 0.0522, 0.7482], ["Yb", "2a", 0, 0, 0], ["Nb", "2d", 0.5, 0, 0.5], ["O", "4e", 0.1648, 0.0351, 0.2659], ["O", "4e", 0.2692, 0.6899, 0.0507], ["O", "4e", 0.3717, 0.2199, 0.0572]], "relaxed_in": "r²SCAN", "starting_structure": "a guess, made by putting other elements into another crystal's structure, and relaxing or resizing it with learned potentials"}, "values": {"refractive_index_at_589_nm": null, "onset_of_direct_absorption_at_1_per_μm_eV": null}, "ground_state": {"method": "r²SCAN", "program": "dft", "energy_above_hull_meV_per_atom": 0, "magnetic_order": "ferrimagnetic", "kind_of_order_is_decided_in_this_method": false}, "notes_on_the_results": {"notes": ["The unshifted direct gap is under 0.15 eV. The dipoles grow as one over that gap, and a shift doesn't shrink them, so the absorption near the edge can be far too high. So none of the figures in these notes is given as a value.", "Optical spectrum by independent particles, in the DFT code with r²SCAN, without excitons, local fields, phonons or spin–orbit coupling. Every transition is moved up by 1.12 eV, which makes the least direct gap 1.20 eV, as in HSE06. The band gap in HSE06 is 1.14 eV, and without phonons nothing is absorbed between the two.", "The transition across r²SCAN's least direct gap, at the zone-boundary point k = (0.5, 0, 0), is forbidden or nearly so: its Kane energy 2|p|²/m is under 0.01 eV. No transition at that point up to 3.0 eV higher has a mean Kane energy of 1 eV. But absorption is strong just above that gap, from transitions at other k-points, so this one doesn't describe the edge, which is given no Kane energy.", "Averaged over polarisations, absorption reaches 1 per μm (10⁴ cm⁻¹) at 1.20 eV, which is 0.06 eV above the band gap of 1.14 eV, and 10 per μm at 1.20 eV. At 589 nm (2.10 eV) it is 5.2 per μm.", "Up to 8 eV, the mean ε₂, smoothed by 0.1 eV, has peaks of 3.5 at 2.6 eV, 1.3 at 3.8 eV, 1.4 at 5.1 eV and 6.7 at 6.5 eV.", "With the ions held, the mean permittivity is 8.86 in the static limit, for a long-wave index of 2.98 and a birefringence of 0.739. At 589 nm the mean refractive index is 2.25 (1.97 along b, 2.18 nearly perpendicular to the ab plane and 2.57 at 3° from a), with a birefringence of 0.604. That photon's energy lies above the direct gap, so the index there is the real part of a complex one, and can change fast with the wavelength. The mean index rises by 0.4627 from 656 to 486 nm, for an Abbe number of 2.7, which doesn't count, since the crystal absorbs at or near those wavelengths.", "Sunlight (AM1.5G) offers 43.1 mA/cm² above the band gap of 1.14 eV, of which a film 500 nm thick on a mirror, with no reflection at its front, absorbs 37.5 by direct transitions. With only the radiative loss of a perfect absorber with that gap, the film's efficiency would be 29.0%.", "The shift exceeds the gap that it corrects, so the strength of the absorption near the edge is uncertain. In a magnet one shift for all transitions is crude, and those within an ion's own shell, which colour many such crystals, are missing. r²SCAN misplaces the f levels of Eu and Yb, so the transitions from or to them are unreliable.", "The remaining notes are on the crystal's structure and ground state.", "The magnetic order is undecided, since the lowest states are too close to rank with confidence."], "on_the_method": {"known_error": "Our tests don't cover a spectrum that fails its checks."}}, "run_times": {"this_property": ["HSE06 single point with band energies (20 atoms, 36 k-points, bands at 9 k-points, spin-polarised): 38 min on 16 vCPUs (Intel Xeon).", "r²SCAN single point with independent-particle optics, with its SCF unconverged, 4 runs (20 atoms, 336 k-points, spin-polarised): from 12 min (1 k-point for the optics, 92 empty bands) to 38 min (128 empty bands) on 16 vCPUs (Intel Xeon), summing to 88 min.", "r²SCAN single point with independent-particle optics, 2 runs (20 atoms, 336 k-points, spin-polarised): 33 min (1 k-point for the optics, 92 empty bands) and 62 min (128 empty bands, k·p interpolation between the k-points) on 32 vCPUs (Intel Xeon).", "Together these used 84 vCPU-hours."]}}